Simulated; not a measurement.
{"formula": "TiPt3", "space_group": "Pm-3m", "property": "shifts of the vibrations at Γ with pressure", "method": {"name": "harmonic modes at Γ, from force constants by perturbation theory in r²SCAN, in cells with 2% less and more volume, with the shape and atoms relaxed", "program": "The DFT code, with our own scripts for the modes and their slopes", "known_error": "In our only test on a metal, Sb, the slope was nearly twice the measured one, while in 14 insulators without moments, half of 62 measured slopes, all under 10 cm⁻¹ per GPa, were met within 0.4."}, "notes": ["A Grüneisen parameter is −d ln ν/d ln V, and a slope is that times the frequency over the bulk modulus, both at zero pressure and 0 K.", "In our tests, two codes' Grüneisen parameters differed by up to 0.15 for lines above 170 cm⁻¹, and mostly by up to 0.4 for those from 90 to 150, and none under 90 was compared. For a line near 90 cm⁻¹ that pressure softens fast, they were −5.9 and −4.4.", "The k-points can move a metal's low modes far: in our tests a denser mesh raised one by half in one metal, and made a large imaginary one real in another.", "The values leave out spin–orbit coupling."], "caution": "Some of these results are doubtful; see the notes after them.", "structure": {"cell": {"a": 3.921}, "sites": [["Ti", "1a", 0, 0, 0], ["Pt", "3c", 0, 0.5, 0.5]], "relaxed_in": "r²SCAN", "starting_structure": "a measured one from the Crystallography Open Database"}, "values": {"highest_mode_slope_cm-1_per_GPa": 2.1, "highest_mode_gruneisen_parameter": 3.1, "least_gruneisen_parameter_of_modes_from_50_cm-1": 3.1, "modes": [{"frequency_cm-1": 101, "symmetry": "T2u", "allowed_in": "neither Raman nor infrared", "gruneisen_parameter": 3.2, "slope_cm-1_per_GPa": 1.2, "kinetic_energy_and_motion": "Pt 100%"}, {"frequency_cm-1": 154, "symmetry": "T1u", "allowed_in": "infrared", "gruneisen_parameter": 4.1, "slope_cm-1_per_GPa": 2.4, "kinetic_energy_and_motion": "Ti 84%, Pt 16%"}, {"frequency_cm-1": 172, "symmetry": "T1u", "allowed_in": "infrared", "gruneisen_parameter": 3.1, "slope_cm-1_per_GPa": 2.1, "kinetic_energy_and_motion": "Pt 91%"}], "bulk_modulus_GPa": 258}, "ground_state": {"method": "r²SCAN", "program": "dft", "energy_above_hull_meV_per_atom": 0, "magnetic_order": "none"}, "notes_on_the_results": {"notes": ["If it's really a metal, free electrons largely hide the infrared lines.", "A separate calculation of its harmonic spectrum, by frozen waves, found no imaginary mode at its own wavevectors."]}, "run_times": {"this_property": ["r²SCAN relaxation in a fixed cell, 3 runs (4 atoms, 3,456 k-points, 1 step): 6 to 19 s each on 4 vCPUs, summing to 41 s.", "r²SCAN DFPT Γ-point phonons with their ground state, 3 runs (4 atoms, 3,456 k-points): 91 s to 1.7 min each on 16 vCPUs (AMD EPYC), summing to 4.8 min.", "Together these used 79 vCPU-minutes."]}}